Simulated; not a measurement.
{"formula": "PbSe", "space_group": "P6_3mc", "property": "surface energy and band edges", "of": {"face": "(1 0 -1 2)", "terminations": ["half a plane of Se, with 2 Pb at 0.58 Å beneath it as cut", "half a plane of Se, with Se at 1.76 Å and 2 Pb at 2.07 Å beneath it as cut"]}, "method": {"name": "r²SCAN+rVV10 on a slab", "program": "dft"}, "notes": ["The cut leaves half of one plane on each side, and a face that ends in a whole plane can have very different values.", "The cut breaks 15.6 Pb–Se (2.98 to 3.22 Å) bonds per nm², for the two new faces together.", "The slab's two sides differ, so its energy and stress are their means, and any pair of numbers is in the order of the terminations.", "The slab is bare and stoichiometric. A learned potential (PET-OMat) chose its cut.", "The values leave out spin–orbit coupling.", "The remaining notes are on the crystal's structure and ground state.", "Without spin–orbit coupling, the gap in r²SCAN+rVV10 of a compound of Pb, Bi or Po can be far wider than the real one, as it is in PbTe and Bi₂Te₃.", "With spin–orbit coupling a gap in r²SCAN+rVV10 is usually too narrow, so it needn't be nearer the real one than the gap without."], "caution": "Some of these results are doubtful; see the notes after them.", "structure": {"cell": {"a": 4.233, "c": 7.626}, "sites": [["Pb", "2a", 0, 0, 0], ["Se", "2b", "1/3", "2/3", 0.2242]], "relaxed_in": "r²SCAN+rVV10", "starting_structure": "a calculated one from the Alexandria database", "slab": {"atoms": 64, "thickness_A": 21.1, "surface_cell": {"a": 8.47, "b": 10.58, "gamma": 90.0}}}, "values": {"mean_surface_energy_J_per_m2": null, "ionisation_energy_eV": null, "electron_affinity_eV": null}, "ground_state": {"method": "r²SCAN+rVV10", "program": "dft", "energy_above_hull_meV_per_atom": 56, "magnetic_order": "none"}, "notes_on_the_results": {"notes": ["As cut, the slab seems to have an electric field inside, from a polar cut or from charge that passes between its sides, and it wasn't relaxed. Another termination of this face needn't have one. Such a field tilts a slab's levels, and makes its energy depend on its thickness. So its figures are unreliable, and none is given as a value.", "The remaining notes are on the crystal's structure and ground state.", "The crystal lies 56 meV per atom above another structure of this formula, a measured one (COD 9011360) in space group Fm-3m."], "on_the_method": {"known_error": "None applies, since it gives no value."}}, "run_times": {"this_property": ["The learned potential PET-OMat, first guess at the structure, which DFT may not use (4 atoms): 10 s on 4 vCPUs (AMD EPYC).", "The learned potential PET-OMat, screening and relaxations of candidate slabs, 5 runs (at most 128 atoms): from 30 s (1 face) to 2.6 min (13 faces) on 16 vCPUs, summing to 5.0 min.", "r²SCAN+rVV10 relaxation in a fixed cell, 3 runs (18 k-points, cell with vacuum): from 17 s (16 atoms, 5 steps) to 40 s (16 atoms, 6 steps) on 16 vCPUs, summing to 84 s.", "r²SCAN+rVV10 single point, 10 runs: from 16 s (4 atoms, 280 k-points) to 2.0 min (4 atoms, 1,950 k-points) on 4 vCPUs (AMD EPYC), summing to 6.1 min.", "r²SCAN+rVV10 single point, 17 runs: from 14 s (8 atoms, 204 k-points) to 3.0 min (56 atoms, 52 k-points, cell with vacuum) on 16 vCPUs (AMD EPYC), summing to 22 min.", "r²SCAN+rVV10 single point with band energies (24 atoms, 28 k-points, bands at 26 k-points, cell with vacuum): 47 s on 16 vCPUs (AMD EPYC).", "r²SCAN+rVV10 single point with band energies (4 atoms, 196 k-points, bands at 1 k-point): 7 s on 4 vCPUs (AMD EPYC).", "HSE06 single point with band energies (4 atoms, 196 k-points, bands at 5 k-points): 49 s on 16 vCPUs (Intel Xeon).", "HSE06 single point (16 atoms, 12 k-points, cell with vacuum): 47 s on 16 vCPUs (AMD EPYC).", "Together these used 8.5 vCPU-hours.", "These runs were for 9 cuts of its faces together."]}}